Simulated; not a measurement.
{"formula": "YTi2Pt2In3", "space_group": "Amm2", "property": "optical response and colour of a metal", "method": {"name": "r²SCAN", "program": "dft", "known_error": "In our tests on 21 metals, its reflectance near 633 nm missed the measured one by 4 percentage points in the median, but by 19 to 28 in copper, TiN and AuAl₂, and in an earlier test by 38 in VN."}, "notes": ["The spectrum is that of independent particles, without local fields or spin–orbit coupling. The free electrons' damping isn't calculated, but taken as 0.1 eV. The transitions between bands are smeared by 0.1 eV, and their lifetimes, which would smooth peaks and dips, are left out.", "A reflectance is a flat surface's at normal incidence, and the colour is that of its mirror reflection in daylight. They and ε are means over polarisations. The film is free-standing and has that mean ε, and the sunlight is AM1.5G. The sphere is far smaller than the wavelength, and a value for a range is a mean over photon energy.", "The lowest plasmon is taken as the first energy at which ε₁ rises through zero with an ε₂ under 2, or under 5 if that zero is sharp. The strongest peak of energy loss can lie far higher. Over 8 eV ε₁ often grazes zero, so the plasmon can be many eV wide, and another zero could have counted. Its energy hasn't been tested against measurement."], "values": {"unscreened_plasma_energy_of_free_electrons_eV": 3.18, "least_unscreened_plasma_energy_over_polarisations_eV": 1.94, "polarisation_of_plasmon_and_onset": "along a", "lowest_plasmon_eV": 12.98, "interband_onset_eV": null, "reflectance_percent": {"450 nm": 53, "550 nm": 58, "633 nm": 57, "650 nm": 57}, "permittivity_at_633_nm": {"ε1": 0.41, "ε2": 26}, "interband_ε2": {"0.5 eV": 50, "0.75 eV": 40, "1 eV": 44, "1.25 eV": 39, "1.5 eV": 34, "2 eV": 26, "3 eV": 17, "5 eV": 8.6}, "colour_CIELAB": {"L*": 81, "a*": -2, "b*": 4, "C*": 4}, "sunlight_absorbed_by_an_opaque_piece_percent": 40, "daylight_through_a_10_nm_film_percent": 18, "width_of_hyperbolic_range_eV": 0.09, "absorption_of_a_small_sphere_in_water_um2_per_um3": {"400 to 700 nm": 13, "700 to 1350 nm": 3.9}, "mean_interband_ε2_from_800_to_2500_nm": 42}, "structure": {"cell": {"a": 3.304, "b": 13.019, "c": 7.373}, "sites": [["Y", "2a", 0, 0, 0], ["Ti", "4d", 0, 0.2084, 0.3659], ["Pt", "4e", 0.5, 0.1757, 0.084], ["In", "2b", 0.5, 0, 0.359], ["In", "4e", 0.5, 0.1212, 0.6956]], "relaxed_in": "r²SCAN", "starting_structure": "a calculated one from the Open Quantum Materials Database"}, "ground_state": {"method": "r²SCAN", "program": "dft", "energy_above_hull_meV_per_atom": 86, "magnetic_order": "none"}, "notes_on_the_results": {"notes": ["The free electrons' plasma energy is 3.18 eV (4.8 along a, 2.0 along b and 1.9 along c). The plasmon is given for light polarised along a, where the crystal conducts best. That polarisation's ε₁ first rises through zero at 1.78 eV, but with an ε₂ of 19 that is too damped to count as a plasmon. The lowest zero that is sharp, or has little loss, is the plasmon at 12.98 eV.", "Up to 8 eV, the mean ε₂ of the transitions between bands has a local peak of 54 at 0.6 eV. For light polarised along a, the ε₂ of the transitions between bands is already over 1 at 0.3 eV, the lowest energy that is looked at, so no onset is given. A clear window, in which it stays under 1 just above the plasmon, is looked for only where the plasmon lies under 5 eV.", "At 633 nm, by axis, ε is 3.5 + 19i along a, −1.7 + 33i along b and −0.62 + 27i along c. Depending on the polarisation, it reflects 50% along a, 62% along b and 59% along c, a contrast of 12 points.", "The absorption of a small sphere of it in water has no strong, clear peak between 0.5 and 5 eV, but rises to 62 μm² per μm³ by 5 eV. The sphere's plasmon needs ε₁ near −3.5 and a small ε₂.", "From 0.32 eV to 0.41 eV the crystal is hyperbolic: ε₁ is negative for one polarisation and positive for another, and in both larger in size than ε₂. The loss matters least at 0.38 eV, where ε is −88 + 69i along a, 52 + 45i along b and 43 + 41i along c. Its lower end is set by the positive ε₁, and just beyond it ε is 40 + 42i along b. Its upper end is set by the negative ε₁, and just beyond it ε is −63 + 63i along a."]}, "run_times": {"this_property": ["r²SCAN single point with independent-particle optics (8 atoms, 396 k-points, 198-point k-mesh for the optics, 128 bands, k·p interpolation between the k-points): 3.1 min on 4 vCPUs (Intel Xeon)."]}}